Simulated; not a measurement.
{"formula": "ZrVGe", "space_group": "P4/nmm", "property": "magnetic moments under pressure", "method": {"name": "r²SCAN, from cells of slightly less and more volume with the shape and atoms relaxed, at 0 K", "program": "dft", "known_error": "In our tests of r²SCAN on three strongly magnetic metals, the net moment's fall with pressure was within 12% of the measured one in two of them, but three times too small in YFe₂, and in 29 crystals whose d ln m/d ln V was 1 or more, another meta-GGA found no magnetic order in half, and typically differed by a factor of two in the rest."}, "caution": "The crystal's structure or ground state is in some doubt; see the notes after the results.", "values": {"log_moment_slope_with_log_volume": 7.27, "hydrostatic_bulk_modulus_GPa": 136}, "structure": {"origin_choice": 2, "cell": {"a": 3.728, "c": 7.335}, "sites": [["Zr", "2c", 0.25, 0.25, 0.3609], ["V", "2a", 0.75, 0.25, 0], ["Ge", "2c", 0.25, 0.25, 0.7514]], "relaxed_in": "r²SCAN", "starting_structure": "a calculated one from the Open Quantum Materials Database"}, "ground_state": {"method": "r²SCAN", "program": "dft", "energy_above_hull_meV_per_atom": 0, "magnetic_order": "antiferromagnetic"}, "notes_on_the_results": {"notes": ["With 2% less and more volume (steps of 0.02 in ln V), and the shape and atoms relaxed, in the same magnetic order, the pressure changes by +2.85 and −2.61 GPa, which is a bulk modulus of 136 GPa. Each 1% of volume changes a by 0.36% and c by 0.28%.", "The integral of the spin density's size, which is 0.37 μB per atom, changes by −15.37% when squeezed and by +13.70% when stretched, so d ln m/d ln V is 7.27.", "The remaining notes are on the crystal's structure and ground state.", "Only some starts reach its moments, and DFT often gives such a metal moments that the real one lacks, so this one's may not be real."]}, "run_times": {"this_property": ["r²SCAN relaxation in a fixed cell, 5 runs (12 atoms, 484 k-points, spin-polarised): from 23 s (1 step) to 51 s (3 steps) on 16 vCPUs (AMD EPYC), summing to 3.3 min."]}}